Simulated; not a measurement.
{"formula": "C2H8Br2N2Zn", "space_group": "Ima2", "property": "relaxed structure and formation energy", "method": {"name": "r²SCAN+rVV10", "program": "dft", "known_error": "On molecular and organic crystals with hydrogen in our tests, none with a Hubbard U, it put 14 formation energies 0.1 eV per atom below their measured enthalpies, and made volumes 5% too small, on average. Its competing phases and elements may have used one too. Put on one zero, their energies agreed within 0.13 meV per atom in nine of ten, but about one magnetic run in fifty ended in another state."}, "notes": ["The hull is built from a list of measured and predicted phases of these elements, in the same method. Most of those were relaxed by a learned potential and then loosely by DFT, which in a few left the potential's cell as it was.", "The formation energy leaves out zero-point energy, which matters with so much hydrogen, and in our tests those of compounds rich in N–H bonds lay 0.06 to 0.19 eV per atom below their measured enthalpies.", "An organic compound can lie far above the hull and still keep, since its bonds change only over high barriers.", "The groups are judged by their atoms' distances, and leave out bonds to metals.", "A label such as N1 counts that element's sites, in the structure's order.", "The formation energy is relative to N₂ molecules, H₂ molecules, hcp Zn, graphite and solid Br₂.", "Our list of phases has no other structure of this formula, so none was compared.", "The gap in r²SCAN+rVV10 is typically 20 to 30% too narrow, by our tests."], "structure": {"cell": {"a": 19.025, "b": 7.13, "c": 9.848}, "sites": [["N", "8c", 0.0787, 0.1131, 0], ["N", "8c", 0.1678, 0.5864, 0.0394], ["H", "8c", 0.0438, 0.1081, 0.4896], ["H", "8c", 0.0663, 0.0953, 0.1001], ["H", "8c", 0.1077, 0.169, 0.3681], ["H", "8c", 0.1244, 0.0406, 0.9834], ["H", "8c", 0.1244, 0.6662, 0.0583], ["H", "8c", 0.1347, 0.1232, 0.6731], ["H", "8c", 0.1803, 0.6023, 0.939], ["H", "8c", 0.1974, 0.1965, 0.5535], ["Zn", "4a", 0, 0, 0.8855], ["Zn", "4b", 0.25, 0.68, 0.1544], ["C", "8c", 0.0926, 0.1854, 0.4745], ["C", "8c", 0.1502, 0.1117, 0.5665], ["Br", "4b", 0.25, -0.0048, 0.8642], ["Br", "4b", 0.25, 0.5027, 0.7292], ["Br", "8c", 0.046, 0.753, 0.2526]], "relaxed_in": "r²SCAN+rVV10", "before_relaxation": {"source": "a measured one from the Crystallography Open Database", "space_group": "Ima2", "cell": {"a": 19.27, "b": 7.211, "c": 10.025}, "sites": [["N", "8c", 0.0778, 0.1127, 0], ["N", "8c", 0.1692, 0.579, 0.038], ["H", "8c", 0.0533, 0.1149, 0.4886], ["H", "8c", 0.0657, 0.1014, 0.0862], ["H", "8c", 0.1077, 0.1753, 0.3808], ["H", "8c", 0.1166, 0.0454, 0.9877], ["H", "8c", 0.1315, 0.6485, 0.0554], ["H", "8c", 0.1389, 0.134, 0.6526], ["H", "8c", 0.1803, 0.5955, 0.9516], ["H", "8c", 0.1931, 0.1915, 0.5439], ["Zn", "4a", 0, 0, 0.8843], ["Zn", "4b", 0.25, 0.6703, 0.1543], ["C", "8c", 0.0945, 0.189, 0.4737], ["C", "8c", 0.1519, 0.1175, 0.5599], ["Br", "4b", 0.25, 0.0001, 0.8598], ["Br", "4b", 0.25, 0.515, 0.722], ["Br", "8c", 0.0467, 0.7492, 0.2562]]}}, "values": {"formation_energy_eV_per_atom": -0.45, "energy_above_hull_meV_per_atom": 73, "cohesive_energy_eV_per_atom": 3.67, "band_gap_eV": 4.73, "gap_is_direct": false, "least_direct_gap_eV": 4.75, "density_g_per_cm3": 2.84, "volume_Å3_per_atom": 11.13, "magnetic_order": "none", "covalent_groups_of_non_metals_per_formula_unit": {"C2H8N2": 1}, "dimensions_of_bonding": 1, "is_polar": true, "nearest_neighbours_Å": {"N–H": 1.02, "H–C": 1.09, "N–Zn": 2.04, "Zn–Br": 2.38}, "neighbours": {"N1 and N2": "2 H at 1.02 Å (107 to 108° apart), 1 C at 1.48 Å and 1 Zn at 2.04 Å (C–N–Zn 113 to 115°)", "H1, H3, H6 and H8": "1 C at 1.09 Å", "H2": "1 N at 1.02 Å, facing 1 Br at 2.83 Å (N–H···Br 130°)", "H4, H5 and H7": "1 N at 1.02 Å, facing 1 Br at 2.50 to 2.68 Å (N–H···Br 139 to 152°)", "Zn1 and Zn2": "2 N at 2.04 Å (100 to 113° apart) and 2 Br at 2.38 to 2.41 Å [ZnN₂Br₂ tetrahedron, angles 100 to 119°]", "C1 and C2": "2 H at 1.09 Å (107 to 108° apart), 1 N at 1.48 Å and 1 C at 1.52 Å (N–C–C 111 to 113°)", "Br1, Br2 and Br3": "1 Zn at 2.38 to 2.41 Å"}, "lowest_mixture_of_other_formulas": [{"formula": "Zn(NH3)2Br2", "space_group": "Pnma", "share_of_atoms": 0.733, "formation_energy_eV_per_atom": -0.655, "structure_is_by_analogy": true}, {"formula": "CH4", "space_group": "I-43m", "share_of_atoms": 0.167, "formation_energy_eV_per_atom": -0.258, "structure_is_from": "the Materials Project"}, {"formula": "C", "share_of_atoms": 0.1}], "energy_above_that_mixture_meV_per_atom": 73}, "measured": ["Measured at an unlisted temperature: a = 19.270 Å, b = 7.211 Å and c = 10.025 Å (Pritchard et al., Acta Crystallographica C, 2001; COD 2012041). The relaxed volume is 4.1% smaller. In the measured cell, the relaxed fractional coordinates put every atom but H within 0.11 Å of its measured place, and every H within 0.22 Å. A measured place of H is often rough, above all where it was found with X-rays, which hardly see H and put it too near the atom that it is bonded to.", "Measured: volume 11.61 Å³/atom (293 K, diffraction)."], "notes_on_the_results": {"notes": ["DFT reaches this structure both by itself and after a learned potential has taken the relaxation's first steps. No distortion of lower symmetry was looked for, except any that an order of spins or orbitals brings, so the crystal may be unstable against one.", "The strongest bonds, judged by their lengths, form chains, and the shortest contact between those is H–H at 2.27 Å. Between atoms other than H it is N–Br at 3.34 Å.", "The relaxed crystal is itself among the listed phases, and the Materials Project or the COD lists a sample in its space group.", "No moments survive from a start with parallel spins.", "The band gap is indirect, from Γ to a point near k = (0, 0.26, 0). At their nearest, the two edges' k-points lie 0.23 Å⁻¹ apart. The least direct gap lies at a point near k = (0, 0.21, 0). Here k is in the reciprocal axes of the conventional cell."]}, "run_times": {"relaxation_and_ground_state": ["The learned potential PET-MAD, first guess at the structure, which DFT may not use (60 atoms): 28 s on 4 vCPUs (AMD EPYC).", "r²SCAN+rVV10 single point, 2 runs (60 atoms, 16 k-points, spin-polarised): 18 to 22 s each on 16 vCPUs (AMD EPYC).", "r²SCAN+rVV10 relaxation, 3 runs (60 atoms): from 24 s (9 k-points, 7 steps) to 42 s (16 k-points, 9 steps) on 16 vCPUs (AMD EPYC), summing to 95 s.", "r²SCAN+rVV10 single point with band energies, 3 runs (60 atoms, 16 k-points): from 17 s (bands at 10 k-points) to 37 s (bands at 19 k-points) on 16 vCPUs (AMD EPYC), summing to 88 s.", "Together these used 61 vCPU-minutes."]}}